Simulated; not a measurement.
{"formula": "C12H12O2", "space_group": "P2_1/c", "property": "relaxed structure and formation energy", "method": {"name": "r²SCAN+rVV10", "program": "dft", "known_error": "On molecular and organic crystals with hydrogen in our tests, none with a Hubbard U, it put 14 formation energies 0.1 eV per atom below their measured enthalpies, and made volumes 5% too small, on average. Its competing phases and elements may have used any of our builds. Put on one zero, their energies agreed within 0.13 meV per atom in nine of ten, but about one magnetic run in fifty ended in another state."}, "notes": ["A learned potential took the relaxation's first steps, and DFT finished it. No distortion of lower symmetry was looked for, except any that an order of spins or orbitals brings, so the crystal may be unstable against one.", "The hull is built from a list of measured and predicted phases of these elements, in the same method. Most of those were relaxed by a learned potential and then loosely by DFT, which in a few left the potential's cell as it was.", "The formation energy leaves out zero-point energy, which matters with so much hydrogen.", "The cohesive energy is relative to free atoms, and not to free molecules.", "An organic compound can lie far above the hull and still keep, since its bonds change only over high barriers.", "The groups are judged by their atoms' distances, and leave out bonds to metals.", "A label such as C1 counts that element's sites, in the structure's order.", "The formation energy is relative to graphite, H₂ molecules and O₂ molecules.", "In a crystal of molecules, the gap in r²SCAN+rVV10 was typically 35 to 45% narrower than by G₀W₀ in our tests."], "structure": {"cell": {"a": 6.858, "b": 10.06, "c": 6.37, "beta": 93.62}, "sites": [["C", "4e", 0.0389, 0.1429, 0.1779], ["C", "4e", 0.0934, 0.5, 0.0558], ["C", "4e", 0.1158, 0.5737, 0.2471], ["C", "4e", 0.222, 0.1402, 0.2906], ["C", "4e", 0.2504, 0.0709, 0.4756], ["C", "4e", 0.3326, 0.6499, 0.5271], ["H", "4e", 0.0223, 0.199, 0.0331], ["H", "4e", 0.2342, 0.6222, 0.6483], ["H", "4e", 0.3142, 0.7555, 0.4896], ["H", "4e", 0.3419, 0.1942, 0.228], ["H", "4e", 0.3916, 0.0696, 0.5615], ["H", "4e", 0.4827, 0.6291, 0.5826], ["O", "4e", 0.2977, 0.5706, 0.3431]], "relaxed_in": "r²SCAN+rVV10", "before_relaxation": {"source": "a measured one from the Crystallography Open Database", "space_group": "P2_1/c", "cell": {"a": 7.041, "b": 10.106, "c": 6.577, "beta": 95.51}, "sites": [["C", "4e", 0.0337, 0.1422, 0.188], ["C", "4e", 0.092, 0.501, 0.0552], ["C", "4e", 0.1159, 0.5749, 0.2415], ["C", "4e", 0.2153, 0.1381, 0.3002], ["C", "4e", 0.2453, 0.0688, 0.4791], ["C", "4e", 0.3346, 0.6499, 0.5173], ["H", "4e", 0.0163, 0.1912, 0.065], ["H", "4e", 0.2524, 0.6232, 0.6207], ["H", "4e", 0.3151, 0.7431, 0.483], ["H", "4e", 0.3181, 0.1843, 0.2481], ["H", "4e", 0.3704, 0.0662, 0.5521], ["H", "4e", 0.4675, 0.6342, 0.5676], ["O", "4e", 0.2971, 0.5722, 0.3362]]}}, "values": {"formation_energy_eV_per_atom": -0.158, "energy_above_hull_meV_per_atom": 187, "cohesive_energy_eV_per_atom": 5.01, "band_gap_eV": 2.79, "gap_is_direct": false, "least_direct_gap_eV": 2.84, "density_g_per_cm3": 1.43, "volume_Å3_per_atom": 8.44, "magnetic_order": "none", "covalent_groups_of_non_metals_per_formula_unit": {"C12H12O2": 1}, "dimensions_of_bonding": 0, "is_polar": false, "nearest_neighbours_Å": {"C–H": 1.08, "C–O": 1.35, "C–C": 1.37}, "neighbours": {"C1, C4 and C5": "1 H at 1.08 Å and 2 C at 1.37 to 1.41 Å (C–C–C 120 to 121°)", "C2": "3 C (1 at 1.41 and 2 at 1.43 Å)", "C3": "1 O at 1.35 Å and 2 C at 1.38 and 1.43 Å", "C6": "3 H (2 at 1.09 and 1 at 1.10 Å) and 1 O at 1.43 Å", "H1, H2, H3, H4, H5 and H6": "1 C at 1.08 to 1.10 Å", "O": "2 C at 1.35 and 1.43 Å (117° apart)"}, "lowest_mixture_of_other_formulas": [{"formula": "CH4", "space_group": "I-43m", "share_of_atoms": 0.385, "formation_energy_eV_per_atom": -0.258, "structure_is_from": "the Materials Project"}, {"formula": "C", "share_of_atoms": 0.385}, {"formula": "H2O", "space_group": "R-3", "share_of_atoms": 0.231, "formation_energy_eV_per_atom": -1.067, "structure_is_from": "the Materials Project"}], "energy_above_that_mixture_meV_per_atom": 187}, "measured": ["Measured at 150 K: a = 7.041 Å, b = 10.106 Å, c = 6.577 Å and β = 95.51° (Marfo-Owusu and Thompson, Acta Crystallographica E, 2013; COD 2238762). The relaxed volume is 5.8% smaller. In the measured cell, the relaxed fractional coordinates put every atom but H within 0.09 Å of its measured place, and every H within 0.25 Å. A measured place of H is often rough, above all where it was found with X-rays, which hardly see H and put it too near the atom that it is bonded to."], "notes_on_the_results": {"notes": ["Its volume ends 6% smaller than in the measured structure from which it began. The calculation leaves out thermal and zero-point expansion.", "The strongest bonds, judged by their lengths, form separate C₁₂H₁₂O₂ groups, and the shortest contact between those is H–H at 2.22 Å. Between atoms other than H it is C–O at 3.43 Å.", "No other structure of this formula was found to lie lower.", "No moments survive from a start with parallel spins.", "The band gap is indirect, from Γ to the zone-boundary point k = (0.5, 0, 0). The least direct gap lies at Γ. Here k is in the reciprocal axes of the conventional cell."]}, "run_times": {"relaxation_and_ground_state": ["The learned potential PET-MAD, first guess at the structure, which DFT may not use (52 atoms): 18 s on 4 vCPUs (Intel Xeon).", "r²SCAN+rVV10 single point (52 atoms, 24 k-points, spin-polarised): 10 s on 16 vCPUs (AMD EPYC).", "r²SCAN+rVV10 relaxation, 3 runs (52 atoms): from 7 s (24 k-points, 2 steps) to 22 s (24 k-points, 14 steps) on 16 vCPUs (AMD EPYC), summing to 42 s.", "r²SCAN+rVV10 single point with band energies, 2 runs (52 atoms, 24 k-points): 8 s (bands at 10 k-points) and 15 s (bands at 76 k-points) on 16 vCPUs (AMD EPYC).", "Together these used 21 vCPU-minutes."]}}